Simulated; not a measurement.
{"formula": "KAgCu2Cl4", "space_group": "I222", "property": "refractive index and optical absorption", "method": {"name": "r²SCAN+rVV10 by independent particles, moved to HSE06's gap, without excitons, local fields, phonons or spin–orbit coupling", "program": "dft", "known_error": "In our tests on 54 crystals with direct gaps over 1.2 eV, it missed the refractive index measured below the gap by 3% on average, while Abbe numbers were about a quarter too high, and absorption near the edge was often only half the measured."}, "notes": ["The onsets share the error of HSE06's gap. In our tests on 80 compounds of Cu or Ag, HSE06 missed the measured gap by 0.35 eV on average, and was usually too narrow.", "The remaining notes are on the crystal's structure and ground state.", "r²SCAN binds monovalent Cu in halides too weakly against divalent Cu and the metal, by 0.3 to 0.5 eV for each Cu atom in our tests against measurement. So it makes the real CuCl, CuBr and CuI unstable, and halides with less Cu too stable.", "r²SCAN+rVV10 puts Cu's and Ag's filled d levels too high, so such a compound's gap is typically 1 to 2 eV too narrow, and can close."], "structure": {"cell": {"a": 6.685, "b": 7.366, "c": 7.576}, "sites": [["K", "2a", 0, 0, 0], ["Ag", "2c", 0, 0, 0.5], ["Cu", "4j", 0, 0.5, 0.1702], ["Cl", "8k", 0.2456, 0.3152, 0.8097]], "relaxed_in": "r²SCAN+rVV10", "starting_structure": "a calculated one from the Alexandria database"}, "values": {"refractive_index_at_long_wavelengths": 1.85, "electronic_permittivity": 3.43, "refractive_index_at_589_nm": 1.89, "refractive_index_at_589_nm_by_polarisation": {"along a": 1.92, "along b": 1.88, "along c": 1.88}, "birefringence_at_long_wavelengths": 0.05, "birefringence_at_589_nm": 0.045, "abbe_number": 27, "onset_of_direct_absorption_at_1_per_μm_eV": 4.31, "onset_above_band_gap_eV": 1.19, "onset_of_direct_absorption_at_10_per_μm_eV": 4.82, "direct_absorption_at_589_nm_per_μm": 0, "efficiency_of_an_ideal_solar_cell_0.5_μm_thick_by_direct_absorption_percent": 0.0}, "ground_state": {"method": "r²SCAN+rVV10", "program": "dft", "energy_above_hull_meV_per_atom": 33, "magnetic_order": "none"}, "notes_on_the_results": {"notes": ["Every transition is moved up by 1.39 eV, which makes the least direct gap 4.12 eV, as in HSE06. The band gap in HSE06 is 3.11 eV, and without phonons nothing is absorbed between the two.", "The transition across r²SCAN+rVV10's least direct gap, at Γ, is weak: its Kane energy 2|p|²/m is 0.02 eV, as a mean over polarisations (0.00 along a, 0.00 along b and 0.05 along c). The first transition at that point whose mean Kane energy is 1 eV or more lies 1.37 eV higher.", "Some polarisation reaches 1 per μm at 4.22 eV, and at 4.43 eV all of them do, a spread of 0.21 eV. By axis, it is first reached at 4.43 eV along a, 4.34 eV along b and 4.22 eV along c.", "Up to 11 eV, the mean ε₂, smoothed by 0.1 eV, has peaks of 3.0 at 5.1 eV, 2.8 at 5.9 eV and 4.0 at 10.3 eV.", "Sunlight (AM1.5G) offers 1.3 mA/cm² above the band gap of 3.11 eV, of which a film 500 nm thick on a mirror, with no reflection at its front, absorbs 0.0 by direct transitions. With only the radiative loss of a perfect absorber with that gap, a film's efficiency would be 0.0%. With so indirect a gap a real film also absorbs with a phonon's help, as silicon does, and could be far more efficient."]}, "run_times": {"this_property": ["HSE06 single point with band energies (8 atoms, 45 k-points, bands at 3 k-points): 23 s on 16 vCPUs (Intel Xeon).", "r²SCAN+rVV10 single point with independent-particle optics (8 atoms, 96 k-points, 48-point k-mesh for the optics, 83 bands, k·p interpolation between the k-points): 47 s on 4 vCPUs (Intel Xeon).", "r²SCAN+rVV10 single point with independent-particle optics (8 atoms, 96 k-points, 1 k-point for the optics, 17 empty bands): 33 s on 4 vCPUs (Intel Xeon).", "Together these used 11 vCPU-minutes."]}}